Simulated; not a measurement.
{"formula": "BaEu2Mn2O7", "space_group": "Cmcm", "property": "band gap", "method": {"name": "HSE06, without phonons or spin–orbit coupling", "program": "dft", "known_error": "In our tests HSE06 and r²SCAN disagreed on which magnets are half-metals, as on Co₂MnSi and Co₂FeSi, and we have no test of one spin's gap against measurement."}, "notes": ["HSE06 exaggerates a metal's splitting of the spins, and can make a half-metal of one that really has no such gap, or no moments.", "The calculation keeps the crystal's symmetry, so it could miss a gap that needs orbitals or charges to order, or atoms to pair.", "The remaining notes are on the crystal's structure and ground state.", "r²SCAN can make the volume of a compound of divalent Eu 5% too small. It also binds trivalent Eu too weakly, by about 0.6 eV for each Eu atom beyond its usual error, in our test against measurement.", "r²SCAN+U can choose the wrong magnetic order, or give one to a crystal that really has none."], "caution": "The crystal's structure or ground state is in some doubt; see the notes after the results.", "values": {"band_gap_eV": 0.0, "gap_of_one_spin_eV": 4.58, "sizes_of_the_largest_moments_within_atomic_spheres_μB": {"Eu": 6.05, "Mn": 3.37}}, "structure": {"cell": {"a": 19.944, "b": 5.538, "c": 5.517}, "sites": [["Ba", "4c", 0, 0.2473, 0.25], ["Eu", "8g", 0.1835, 0.2361, 0.25], ["Mn", "8g", 0.1007, 0.7488, 0.25], ["O", "4c", 0, 0.7351, 0.25], ["O", "8e", 0.1021, 0, 0], ["O", "8e", 0.3891, 0, 0], ["O", "8g", 0.2027, 0.7857, 0.25]], "relaxed_in": "r²SCAN+U (U = 1.7 eV on Mn)", "starting_structure": "a calculated one from the Materials Project"}, "ground_state": {"method": "r²SCAN+U", "program": "dft", "energy_above_hull_meV_per_atom": 0, "band_gap_eV": 0.0, "magnetic_order": "ferromagnetic", "kind_of_order_is_decided_in_this_method": false}, "notes_on_the_results": {"notes": ["It is a half-metal in HSE06: the minority spin has a gap of 4.58 eV, with the Fermi level about 2.5 eV above the gap's lower edge.", "In r²SCAN+U it is a half-metal too.", "The remaining notes are on the crystal's structure and ground state.", "Its Eu has a moment of about 6 μB, which marks it as trivalent, or nearly so. The real trivalent ion has no moment in its ground state, since its orbital moment, which is left out here, cancels its spin. r²SCAN+U also puts its one empty majority-spin 4f level at or just above the Fermi level, which closes any real gap or makes it far too narrow.", "The magnetic order is undecided, since the lowest states are too close to rank with confidence.", "r²SCAN puts europium's filled 4f states too high, which often closes a gap, and then makes its magnetic order unreliable. In that functional the crystal's electrons nearly fill whole bands, so the real one may well be a semiconductor."]}, "run_times": {"this_property": ["HSE06 single point with band energies (24 atoms, 75 k-points, bands at 14 k-points, spin-polarised): 4.6 min on 16 vCPUs (AMD EPYC).", "HSE06 single point with band energies (24 atoms, 75 k-points, bands at 14 k-points, spin-polarised): 5.4 min on 32 vCPUs (AMD EPYC).", "PBEsol+U single point, 6 runs (24 atoms, 15 k-points, spin-polarised): 18 to 28 s each on 4 vCPUs (AMD EPYC), summing to 2.5 min.", "PBEsol+U search for the lowest filling of the orbitals (24 atoms, 15 k-points, spin-polarised, light settings): 15 min on 4 vCPUs (AMD EPYC).", "Together these used 5.2 vCPU-hours."]}}